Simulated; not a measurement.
{"formula": "CrF3", "space_group": "C2/m", "property": "magnetic ground state among collinear orders", "method": {"name": "r²SCAN+U+rVV10 (U = 1 eV on Cr)", "program": "dft", "known_error": "On oxides and halides with a U in our tests, it told rightly whether a magnet has a net moment or is an antiferromagnet in 158 of 184, missed measured ordered moments by 0.3 μB on average, and gave an order to 10 of 11 that really have none. Its competing phases and elements may have used any of our builds. Put on one zero, their energies agreed within 0.13 meV per atom in nine of ten, but about one magnetic run in fifty ended in another state."}, "notes": ["The moments are spins alone, and a site's is that within a sphere whose radius is about 0.4 of its atom's shortest bond.", "In our tests on five chlorides and bromides, the gap in r²SCAN with a U was up to 1.5 eV too narrow. We have tested no fluoride, whose gap may be several eV too narrow."], "caution": "Some of these results are doubtful; see the notes after them.", "values": {"magnetic_order": "ferromagnetic", "kind_of_order_is_decided_in_this_method": false, "net_moment_μB_per_formula_unit": 3.0, "magnetisation_T": 0.71, "site_moments_μB": {"Cr": 2.42}, "list_of_orders": [{"order": "spins opposed in none of the Cr–Cr pairs at 2.95 Å, all at 4.68 Å and none at 5.90 Å", "energy_meV_per_magnetic_atom": -0.2}, {"order": "spins opposed in none of the Cr–Cr pairs at 2.95 Å, half at 4.68 Å and none at 5.90 Å", "energy_meV_per_magnetic_atom": -0.1}, {"order": "parallel spins", "energy_meV_per_magnetic_atom": 0}, {"order": "spins opposed in 1/3 of the Cr–Cr pairs at 2.95 Å, 3/4 at 4.68 Å and all at 5.90 Å", "energy_meV_per_magnetic_atom": 4.0}, {"order": "spins opposed in all of the Cr–Cr pairs at 2.95 Å, half at 4.68 Å and all at 5.90 Å", "energy_meV_per_magnetic_atom": 12.1}]}, "measured": ["Measured on CrF3 (rhombohedral VF3 type, R-3c): ordered moment 3 μB (for Cr, neutron diffraction).", "Measured on CrF3 (R-3c): ordered moment 3 μB (for Cr, 4.2 K)."], "structure": {"cell": {"a": 5.118, "b": 8.85, "c": 4.678, "beta": 111.24}, "sites": [["Cr", "4g", 0, 0.1664, 0], ["F", "4i", 0.2136, 0, 0.2314], ["F", "8j", 0.243, 0.1807, 0.7699]], "relaxed_in": "r²SCAN+U+rVV10 (U = 1 eV on Cr)", "starting_structure": "a calculated one from the Open Quantum Materials Database"}, "ground_state": {"method": "r²SCAN+U+rVV10", "program": "dft", "energy_above_hull_meV_per_atom": 99}, "notes_on_the_results": {"notes": ["By their coarse meshes of k-points, the list's energies can be several meV off.", "The crystal lies 99 meV per atom above another structure of this formula, a measured one (COD 2102652) in space group R-3c.", "The magnetic order is undecided, since the lowest states are too close to rank with confidence. One of them has opposed spins and no net moment, and the values are for another.", "No state is clearly lower than this one, of those found from 15 collinear starts. The list's distances and energies, per Cr, are from rougher runs with fewer k-points, on the structure relaxed from parallel spins. With the full k-points, and relaxed only where that promised a gain, the best other state lies 0.2 meV per Cr lower. That is so slight that parallel spins are shown by convention. The gap depends on the order: in r²SCAN+U+rVV10 and on the same k-points, another state, with opposed spins and no net moment, has a gap that is 0.10 eV wider. The list leaves out further states, from +4.0 up."]}}